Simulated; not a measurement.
{"property": "core-level binding energies and their shifts (XPS)", "surface": "fluorinated monoclinic HfO₂(001), with 7.6 bridging F per nm²", "species": "NH3 (ammonia), adsorbed whole. Its N is bonded to 1 Hf of the surface. It donates 1 hydrogen bond.", "structure_from": "r²SCAN+rVV10 in our DFT code relaxed it, after a search with a learned potential. It's the lowest structure found in which the adsorbate stays whole, and its reactions, which may lead lower, weren't searched for. In that functional it lies at -1.59 eV from the clean slab and the free adsorbate.", "series": ["Core levels after adsorption of the hydrides of C, N, O and F on fluorinated monoclinic HfO₂(001), with 7.6 bridging F per nm², changing the element", "Core levels after adsorption of the hydrides of group 15 on fluorinated monoclinic HfO₂(001), with 7.6 bridging F per nm², changing the element", "Core levels after adsorption of NHx on fluorinated monoclinic HfO₂(001), with 7.6 bridging F per nm², changing the number of H", "Core levels after adsorption of NH3 on monoclinic HfO₂(001), changing how the surface is ended"], "slab": "The slab was cut from the bulk crystal, with 4 trilayers, of which the lowest is held. Water was split on it, at places that were sought with the learned potential PET-MAD and ranked in r²SCAN+rVV10, and each OH was then replaced by F. Its back has the same ending, which is held too. Here its cell has 16 F, 56 O, 32 Hf, N and 3 H in all, on 1.06 nm², which makes 0.95 of the added species per nm². A form in which half of the F have changed places with O is lower by about 0.01 eV for each F. The clean face is metastable, as a rearranged form of a slab of 104 atoms lies about 0.2 eV lower in r²SCAN+rVV10.", "definition": "A binding energy is the energy that takes one electron out of that atom's core shell, with the other electrons relaxed and the nuclei held, as in the main line of an X-ray photoelectron spectrum (XPS). It counts from the clean face's vacuum level, with the substrate's own lines held where they are on the clean face, as spectra are aligned in practice. A measured spectrum counts from the sample's Fermi level, and so lies several eV lower, so it's the distances between the lines here, the substrate's included, that compare with one. A shift is this line less the other, so that a positive one is a higher binding energy. Its initial-state part is the change in the depth of the shell's Kohn–Sham level without a hole, and its final-state part is the rest, which is negative where the hole is better screened. Satellites, multiplets and vibrations are left out.", "method": "Plane-wave PAW DFT in VASP 6.6.1, in r²SCAN, HSE06 and PBEsol, all on that one structure, with a cutoff of 450 eV, real-space projectors, Gaussian smearing of 0.05 eV, the Γ point, and the Coulomb kernel cut off across the vacuum. The PAW files are F, O, Hf_sv_GW, N_GW and H. Each energy is the difference of two self-consistent total energies, with and without the hole (ΔSCF). The hole is spherical and has no spin, and the rest of the core is frozen. The runs have no spin. The electron leaves the slab. Our own classical correction turns the thin slab, with a hole in every cell, into a thick solid with one hole. It treats the hole as a charge in a layered dielectric (after Komsa and Pasquarello, Phys. Rev. Lett. 110, 095505, 2013), whose permittivity is the slab's own answer to a field in r²SCAN. With a hole the bands' fillings are held, with few or no empty bands, so VASP's warnings of too few bands and of their order are expected. The energy is minimised until a step gains under 3 meV, or for at most 16 steps (twice, if those still gain over 30), in PBEsol from the ground state's orbitals, and then in each other functional from the last one's. That aims at the state which grows out of the ground state, though where the hole pulls an empty level down, electrons can drift into it. Charges are Bader's, from critic2, and count the hole's own. They're only a rough guide to a shift, since a hole makes its atom's basin swell, and the border between two atoms of one element moves easily. So a species' gain of Bader electrons overstates what the hole draws from the slab, most of all where its atom is bonded to the surface. A bond here is a distance within about 0.4 Å of the sum of two covalent radii.", "scale": "The calculation gives only differences, so each functional is made to match one measured line of each element, which no shift depends on: N 1s at 405.52 eV in NH3 gas (as given by Jana and Herbert, 2023); Hf 4f7/2 at 14.2 eV from the Fermi level in hafnium (as given by the X-Ray Data Booklet), with HSE06 made to match r²SCAN on HfCl4 gas instead; O 1s at 539.9 eV in H2O gas (as given by Ozaki et al., 2016). ", "known_errors": "Our lab check was on OH, water and small molecules on oxides, half of them on TiO₂. r²SCAN missed 14 measured shifts between two lines of one element in one sample by 0.30 eV on average, or 11% of their mean size (HSE06 by 0.31 eV and PBEsol by 0.29 eV), and by 1.1 at most, and had the right sign in 14 of the 14 of 0.2 eV or more. It missed 4 distances between lines of unlike elements by 0.34 eV on average, or 0.16% (HSE06 by 0.26 eV and PBEsol by 0.53 eV), and by 0.5 at most. That met our own marks. It had no case like this one, with such a species on this sort of substrate, so these values' errors may be larger. A transition metal's own line in a compound is less sure: r²SCAN missed 6 measured shifts of Ti, Cr, Fe and Co between gases by 0.45 eV on average, or 18% (HSE06 by 0.30 eV). The scale of Hf is set in a metallic crystal, and carries over to other materials less well. On such scales r²SCAN's binding energies of gases were off from measurements by -0.1 to +0.1 eV for Sn, -1.2 to -0.3 eV for Ti, -1.1 to -0.3 eV for Cr, +0.3 to +0.4 eV for Fe and +0.2 to +0.9 eV for Co (at most 0.3%), and no other element was tested. A distance between such a line and another element's has that error too, and shifts between like compounds should be surer. On the molecules by which we chose the PAW files, r²SCAN's shifts differed on average from those of all-electron PySCF, whose whole core relaxes, by 0.04 eV for N (1%; 8 molecules; 0.02 eV in the final-state part alone), 0.04 eV for Hf (2%; 3 molecules; 0.25 eV in the final-state part alone) and 0.03 eV for O (2%; 8 molecules; 0.05 eV in the final-state part alone). In tests on a few insulators and semiconductors, a line moved by 0.03 eV on average and 0.16 at most with the holes twice as far apart, at the same coverage (21 holes, in PBEsol); by 0.03 eV on average and 0.10 at most with a thicker slab (9 holes, in PBEsol); by 0.01 eV on average and 0.08 at most with a finer k-mesh (15 holes, in PBEsol); by 0.03 eV on average and 0.13 at most with a cutoff of 600 eV and exact projectors (9 holes, in r²SCAN). Between our thin slabs of one compound, the distance of the substrate's own lines from each other varies by up to about 0.4 eV (0.7 in SrTiO₃). No shift of a surface species from a free molecule was checked against measurements, and such a one also has the error of the face's vacuum level. The lines are for this coverage, and include the field of the species in the other cells. In three PBEsol tests outside metals, a quarter of the coverage moved a line by 0.14 to 0.37 eV, or 14 to 27% of the species' change to the vacuum level. A line also depends on its structure: bonds 0.02 Å shorter moved one molecule's Hf 4f by 0.22 eV.", "substrate": {"about": "Its own lines are of a hole on one atom near the clean slab's middle, which is only 5 Å under its outermost atoms, moved by their initial-state shifts to the mean of that element's atoms there.", "binding_energy_eV": {"Hf 4f7/2": {"r²SCAN": 22.56, "HSE06": 22.59, "PBEsol": 22.15}, "O 1s": {"r²SCAN": 536.44, "HSE06": 536.48, "PBEsol": 536.52}}, "standard_deviation_of_those_atoms'_levels_in_r²SCAN_eV": {"Hf": 0.04, "O": 0.17}, "electronic_permittivity_in_the_slab's_middle_in_r²SCAN": 4.3, "change_of_the_vacuum_level_from_the_clean_face's_in_r²SCAN_eV": -0.82}, "lines": [{"line": "N 1s", "atom": "N1", "which_is": "N in NH3, bonded to 3 H, and to Hf of the surface", "atoms_like_it_with_itself": 1, "bond_lengths_ang": {"H": [1.02, 1.02, 1.02], "surface Hf": [2.33]}, "hydrogen_bonds": ["donated to O, 2.15 Å from the H"], "height_over_the_clean_face's_outermost_heavy_atom_ang": 1.0, "binding_energy_eV": {"r²SCAN": 406.27, "HSE06": 406.35, "PBEsol": 406.18}, "shifts": [{"from": "free NH3's N bonded to 3 H", "eV": {"r²SCAN": 0.75, "HSE06": 0.83, "PBEsol": 0.66}, "initial-state_part_in_r²SCAN_eV": 2.53, "final-state_part_in_r²SCAN_eV": -1.78}], "in_r²SCAN": {"bader_charge_without_and_with_the_hole_e": [-1.3, -1.32], "species'_gain_of_bader_electrons_with_the_hole": 0.17, "correction_for_the_hole's_images_already_included_eV": 3.24}}, {"line": "Hf 4f7/2", "atom": "Hf2", "which_is": "surface Hf bonded to 4 O and 2 F, and to N of the species", "atoms_like_it_with_itself": 1, "bond_lengths_ang": {"O": [1.94, 2.05, 2.16, 2.25], "F": [2.11, 2.18], "species N": [2.33]}, "height_over_the_clean_face's_outermost_heavy_atom_ang": -1.0, "binding_energy_eV": {"r²SCAN": 22.61, "HSE06": 22.63, "PBEsol": 22.21}, "shifts": [{"from": "the substrate's own line", "eV": {"r²SCAN": 0.05, "HSE06": 0.04, "PBEsol": 0.06}, "initial-state_part_in_r²SCAN_eV": -0.27, "final-state_part_in_r²SCAN_eV": 0.32}], "in_r²SCAN": {"bader_charge_without_and_with_the_hole_e": [2.65, 2.81], "correction_for_the_hole's_images_already_included_eV": 2.87}}], "agreement_of_the_functionals": {"shifts_whose_sign_they_agree_on": 1, "shifts_whose_sign_they_disagree_on": 0, "other_shifts_within_0.1_eV_of_zero_in_one_or_more": 1, "their_mean_span": "0.09 eV, or 24% of the shifts' mean size"}, "clean_face's_top_atoms'_binding_energies_in_r²SCAN_eV": ["Hf bonded to 4 O and 2 F, 1.1 Å deep: 22.73", "Hf bonded to 5 O and 2 F, 1.4 Å deep: 22.87"], "structure": {"about": "In Å, with z along the outward normal. The atoms with lines are numbered, and the rest of the species and the slab's nearest atoms follow.", "cell_ang": [[10.179, 0.0, 0.0], [0.0, 10.368, 0.0], [0.0, 0.0, 23.0]], "atoms": ["N1 0.00 0.00 0.00", "Hf2 -1.04 -0.47 -2.03", "H -0.33 0.88 0.38", "H -0.22 -0.72 0.68", "H 1.02 0.04 -0.10", "O -2.43 0.62 -1.24", "O 0.28 0.90 -2.76", "F -2.05 -1.99 -0.96", "O 2.75 0.62 -1.23", "O -1.58 -2.01 -3.44", "F 0.61 -1.86 -1.72", "O -2.06 0.54 -3.76", "F 3.06 -1.98 -1.02", "F -1.99 3.18 -1.03", "Hf 1.99 2.00 -2.43", "Hf -3.12 2.00 -2.42", "F 0.61 3.43 -1.63", "Hf -3.08 -3.17 -2.39", "Hf -0.48 1.62 -4.68", "Hf -2.69 -1.00 -5.10"]}, "run_times": ["the ground state of a slab in VASP, in PBEsol and then r²SCAN and then HSE06, with its answer to a field (108 atoms): 1,485 s on 16 vCPUs (AMD EPYC).", "a core hole of a slab in VASP, in PBEsol and then r²SCAN and then HSE06, 2 runs (108 atoms): 1,059 to 1,356 s each on 16 vCPUs (AMD EPYC)."]}